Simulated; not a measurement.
{"material": "amorphous Hf₃₆Al₃₅Zr₂₉ oxynitride with 38% N", "nominal_atomic_percent": {"Al": 13.81, "Hf": 14.21, "N": 23.0, "O": 37.53, "Zr": 11.45}, "how_its_cells_were_made": "The learned potential PET-MAD-S 1.6 cooled 6 melts of about 101 atoms (starting temperature 4200 to 4500 K) at 93 to 99 K/ps, with its pressure corrected to DFT's, to 45% of their starting temperature, and then to 300 K in a few ps. VASP, in r²SCAN+rVV10 without spin, then relaxed each glass's atoms and volume at 0 K. Springs kept the hot anions from pairing. So fast a quench leaves more disorder than a real glass has, and the composition may really crystallise or unmix.", "cell": "Number 3 of 6. One cell's values scatter about the glass's.", "atoms_in_the_cell": {"Al": 14, "Hf": 15, "N": 24, "O": 39, "Zr": 12}, "structure": {"method": "A learned potential's quench, last relaxed in r²SCAN+rVV10 by our DFT code.", "cubic_cell_side_angstrom": 10.811, "positions_angstrom": {"Al": [[2.81, 0.8, 7.27], [3.01, 4.32, 7.45], [0.14, 1.37, 2.11], [8.82, 5.04, 5.97], [4.7, 6.04, 5.15], [4.5, 2.49, 2.38], [2.55, 0.47, 1.7], [2.6, 9.67, 9.68], [3.04, 8.03, 3.38], [1.78, 3.87, 2.11], [4.67, 1.8, 8.79], [3.49, 7.55, 7.46], [5.16, 9.78, 7.45], [0.48, 6.24, 1.88]], "Hf": [[7.67, 6.77, 3.05], [9.5, 4.05, 2.6], [6.63, 3.85, 4.2], [5.38, 4.14, 10.38], [9.3, 2.13, 10.03], [6.02, 4.98, 7.51], [10.12, 7.95, 5.22], [2.49, 5.86, 9.97], [7.96, 2.28, 6.95], [1.97, 2.17, 9.91], [5.27, 0.19, 4.61], [4.16, 5.65, 2.29], [0.16, 2.3, 5.58], [3.51, 2.97, 5.11], [0.02, 9.26, 2.56]], "N": [[3.08, 0.56, 9.06], [4.08, 7.76, 1.87], [1.64, 2.12, 1.2], [6.8, 10.51, 3.22], [4.53, 4.4, 6.02], [3.26, 3.62, 3.14], [9.28, 4.01, 9.34], [1.72, 4.06, 8.95], [10.45, 6.1, 6.09], [1.3, 8.26, 4.08], [3.38, 9.41, 6.92], [1.13, 0.73, 6.55], [5.18, 6.9, 6.74], [2.13, 5.44, 1.14], [1.71, 3.72, 5.9], [6.15, 9.64, 5.9], [0.55, 4.86, 3.24], [3.24, 6.38, 4.13], [6.29, 8.68, 8.59], [9.82, 10.77, 1.61], [3.44, 7.86, 9.4], [9.71, 3.47, 6.65], [5.88, 5.74, 3.71], [7.16, 3.97, 6.11]], "O": [[9.66, 2.51, 1.2], [0.94, 9.45, 9.01], [6.91, 1.23, 5.61], [0.53, 9.03, 6.46], [4.25, 0.76, 2.1], [3.91, 9.53, 3.91], [9.8, 7.33, 2.99], [10.17, 5.23, 0.98], [0.54, 6.49, 9.33], [6.1, 3.1, 8.65], [0.17, 1.4, 9.32], [2.44, 6.12, 7.09], [6.59, 5.67, 9.63], [5.74, 9.65, 0.08], [9.37, 0.9, 6.12], [9.21, 9.76, 9.39], [10.56, 2.3, 3.6], [6.77, 7.88, 1.7], [9.74, 9.78, 4.17], [7.98, 7.79, 4.83], [7.9, 2.67, 3.11], [0.52, 7.89, 1.06], [3.57, 2.47, 7.48], [7.48, 1.16, 0.13], [2.39, 10.0, 0.59], [4.17, 4.95, 8.76], [4.5, 5.83, 0.22], [5.72, 0.45, 8.3], [4.04, 2.65, 10.28], [5.28, 2.27, 3.99], [3.5, 0.89, 5.48], [7.82, 5.16, 1.67], [8.53, 5.02, 4.17], [8.35, 1.1, 8.53], [8.74, 7.39, 10.22], [5.44, 3.71, 1.55], [8.88, 9.16, 6.74], [1.38, 0.09, 3.02], [7.9, 6.07, 7.21]], "Zr": [[5.33, 9.35, 2.02], [7.24, 10.34, 9.51], [8.06, 10.33, 5.17], [8.53, 5.52, 10.58], [2.04, 9.89, 5.35], [5.34, 7.66, 10.24], [7.05, 7.87, 6.79], [10.41, 10.45, 7.67], [10.52, 8.23, 10.06], [0.01, 4.81, 8.04], [8.06, 0.92, 2.03], [1.44, 5.62, 4.99]]}}, "density": {"method": "The volume that VASP's r²SCAN+rVV10 gave after the learned potential's quench.", "known_error": "It was 4% from the measured density (root mean square) in 45 oxide glasses and dense films.", "g_per_cm3": 6.72}, "thermal_conductivity": {"method": "Calculated by the harmonic theory of Allen and Feldman, in r²SCAN+rVV10 without spin, by our plane-wave PAW DFT code. That relaxed the cell's atoms again at its volume, to 0.003 eV/Å, and found its force constants by perturbation theory, at 500 eV and Γ. They were interpolated to 4×4×4 wavevectors, with the long-ranged forces of the Born charges. A mode's diffusivity sums its couplings to the others by the heat flux, and we gave that sum's delta function a Gaussian's standard deviation of 1.2 meV, which is four spacings of the lower half of the modes. The modes have Bose–Einstein statistics, and the structure is frozen at every temperature. Anharmonicity, the long free paths of sound waves, any electrons' heat and a film's interfaces are left out.", "known_error": "It usually reads low, and it failed its check on films. For about 55 bulk oxide glasses at room temperature, it gave a median 0.8 of the measured value, and 0.65 to 1.1 for eight in ten. About a quarter of those were measured as diffusivities, which we multiplied by our own heat capacities. For 19 oxide and nitride films the median was 0.8 too, but that range was 0.5 to 1.6, and it predicted the changes between one laboratory's films no better than assuming none. In–Zn and In–Ga–Zn oxides read 0.45 to 0.75, and no oxide of Hf or Zr could be checked. Other temperatures are nearly unchecked, and the cold values can be much lower still, as Si₃N₄'s was at 100 K.", "at_300_k_w_per_m_k": 0.863, "along_x_y_and_z_at_300_k_w_per_m_k": [0.873, 0.916, 0.8], "by_temperature_w_per_m_k": {"100 K": 0.395, "150 K": 0.56, "200 K": 0.692, "250 K": 0.79, "300 K": 0.863, "400 K": 0.957, "500 K": 1.01, "600 K": 1.04}}, "dielectric_response": {"method": "Perturbation theory in r²SCAN+rVV10 by our DFT code, on a shifted 2×2×2 mesh, with the ions' part from the harmonic modes at Γ. One soft mode can dominate that part in a cell.", "known_error": "These weren't themselves checked against measurements. In 356 oxide cells both constants were a median 2% above those of a method in VASP, whose static constant erred by about 25% against measured oxides. That one was 1.6 to 1.8 times too high for five of nine films with much La or Zr, and only 0.4 to 0.6 of the four highest measured constants, those of Nb₂O₅, SrTa₂O₆, LaLuO₃ and a bismuth borate.", "electronic_dielectric_constant": 5.18, "static_dielectric_constant": 20.7, "mean_born_charges_e": {"Al": 2.83, "Hf": 4.81, "N": -3.05, "O": -2.52, "Zr": 4.98}}, "run_times": ["r²SCAN+rVV10 relaxation, perturbation theory with a field and Allen–Feldman sums in our DFT code (104 atoms): 709 s on 16 vCPUs (AMD EPYC)."]}